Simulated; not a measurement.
{"formula": "Rb2YP2S7", "space_group": "C2", "property": "spin–orbit splittings at the band edges", "method": {"name": "r²SCAN with spin–orbit coupling", "program": "dft", "known_error": "In our tests on 11 semiconductors with no atom heavier than tellurium, r²SCAN's split-off energies were typically 5% under the measured ones (in Carrier and Wei, arXiv:cond-mat/0403409), while its gaps are usually too narrow, and its spin splittings have had only one test against measurement (Sakano et al., arXiv:1205.3005)."}, "notes": ["The bands, and so the gap, were made self-consistent with spin–orbit coupling, with no atom moved.", "Coordinates of k are in the reciprocal axes of the conventional cell.", "The remaining notes are on the crystal's structure and ground state.", "The gap in r²SCAN+rVV10 is typically 20 to 30% too narrow, by our tests."], "structure": {"cell": {"a": 20.6, "b": 6.769, "c": 9.292, "beta": 108.96}, "sites": [["Rb", "4c", 0.0191, 0, 0.2596], ["Rb", "4c", 0.1962, 0.4952, 0.3401], ["Y", "4c", 0.1554, 0.5226, 0.8402], ["P", "4c", 0.0492, 0.5007, 0.4758], ["P", "4c", 0.1659, 0.9844, 0.052], ["S", "4c", 0.0219, 0.4956, 0.25], ["S", "4c", 0.0998, 0.7488, 0.5791], ["S", "4c", 0.1025, 0.2635, 0.5889], ["S", "4c", 0.1013, 0.7509, 0.0259], ["S", "4c", 0.1082, 0.2343, 0.0035], ["S", "4c", 0.224, 0.9278, 0.914], ["S", "4c", 0.2334, 0.996, 0.2699]], "relaxed_in": "r²SCAN+rVV10", "starting_structure": "a guess, made by putting other elements into another crystal's structure, and relaxing or resizing it with learned potentials"}, "values": {"r²SCAN_gap_without_the_coupling_eV": 2.55, "r²SCAN_gap_with_the_coupling_eV": 2.55, "valence_top_at": "near k = (0.33, 0, −0.5)", "conduction_bottom_at": "near k = (0.75, 0, −0.58)", "valence_spin_splitting_meV": 4, "conduction_spin_splitting_meV": 2}, "ground_state": {"method": "r²SCAN+rVV10", "program": "dft", "energy_above_hull_meV_per_atom": 0, "magnetic_order": "none"}, "notes_on_the_results": {"notes": ["Without the coupling, neither edge is a threefold level that lies clear of the other bands, so no split-off energy is given.", "Spins at the valence edge: the band's two branches lie 3.9 meV apart. The edge lies 0.108 Å⁻¹ from the zone-boundary point k = (0, 0, 0.5), where time reversal makes them meet, and 15 meV higher than the band there. That is more than the splitting, so the edge has been moved by something else, and no linear coefficient describes it.", "Spins at the conduction edge: the band's two branches lie 2.3 meV apart. The edge lies 0.115 Å⁻¹ from the zone-boundary point k = (1, 0, −0.5), where time reversal makes them meet, and 6.5 meV lower than the band there. That is more than the splitting, so the edge has been moved by something else, and no linear coefficient describes it."]}, "run_times": {"this_property": ["r²SCAN single point (24 atoms, 16 k-points): 11 s on 4 vCPUs (Intel Xeon).", "r²SCAN single point (24 atoms, 64 k-points): 25 s on 16 vCPUs (Intel Xeon).", "r²SCAN single point with band energies, 3 runs (24 atoms, 16 k-points): from 34 s (bands at 52 k-points) to 57 s (bands at 80 k-points) on 16 vCPUs (Intel Xeon), summing to 2.2 min.", "r²SCAN+SOC single point with band energies (24 atoms, 16 k-points, with a search for the band edges over many further k-points): 2.4 min on 16 vCPUs (Intel Xeon).", "Together these used 81 vCPU-minutes."]}}